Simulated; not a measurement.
{"formula": "C12H10Br4Hg2N4", "space_group": "P-1", "property": "orbital make-up of the electronic states", "method": {"name": "r²SCAN+rVV10, with Löwdin's projections of the states", "program": "our DFT code", "known_error": "In our tests on 61 crystals, our DFT code and VASP agreed within 0.05 eV on a centre and 1 point on a share nine times in ten, but another choice of orbitals often changes a share by 10 to 60% of itself, and typically moves a centre by 0.1 eV, or by 0.3 for an early metal's d and 0.7 for a metal's p."}, "notes": ["Our DFT code projects the states on free atoms' orbitals, made orthogonal by Löwdin's method, and our own script averages over energy, so counts and shares are approximate.", "A shell's centre is the mean energy of the middle 80% of its filled states, over all its element's atoms, and its marks are the means around their 10% and 90% points. Its count includes its share of the bonds, so a formally empty shell has one too.", "Energies are from the valence-band top, and states are counted down to −12 eV, or −17 for Hg 5d. A shell may have gaps between its marks, so its centre is a mean and needn't be a level. Weight in a distant band can pull a mark far out, and the centre too.", "The shares of the highest filled and the lowest empty state are means over any states that are degenerate with them. Those within 0.3 eV can differ, since a flatter band nearby can outweigh that state.", "The rest of the states lies in shells that aren't named, such as most elements' outer s, or in no orbital, as between the atoms. Most metals' empty p shells aren't projected on, so their neighbours' counts and shares take in part of that weight.", "These states are calculated without spin–orbit coupling, which would split Br 4p and Hg 5d.", "The remaining notes are on the crystal's structure and ground state.", "The gap in r²SCAN+rVV10 is typically 20 to 30% too narrow, by our tests."], "caution": "Some of these results are doubtful; see the notes after them.", "structure": {"cell": {"a": 4.033, "b": 9.188, "c": 11.744, "alpha": 87.91, "beta": 88.44, "gamma": 87.64}, "sites": [["Hg", "2i", 0.1071, 0.1309, 0.217], ["C", "2i", -0.0017, 0.8317, 0.3554], ["C", "2i", 0.026, 0.6842, 0.3873], ["C", "2i", 0.1976, 0.589, 0.3161], ["C", "2i", 0.3023, 0.7929, 0.1884], ["C", "2i", 0.3391, 0.6445, 0.2153], ["C", "2i", 0.453, 0.8484, 0.0828], ["N", "2i", 0.1302, 0.8843, 0.2581], ["N", "2i", 0.423, 0.9838, 0.0518], ["H", "2i", 0.0894, 0.3515, 0.5327], ["H", "2i", 0.1357, 0.0908, 0.5911], ["H", "2i", 0.2238, 0.4732, 0.337], ["H", "2i", 0.4055, 0.2294, 0.9691], ["H", "2i", 0.4757, 0.5738, 0.1571], ["Br", "2i", 0.0672, 0.6488, 0.904], ["Br", "2i", 0.4505, 0.8206, 0.6199]], "relaxed_in": "r²SCAN+rVV10", "starting_structure": "a measured one from the Crystallography Open Database"}, "values": {"filled_shells": {"Hg 5d": {"electrons_per_atom": 9.9, "centre_eV": -5.47, "lower_mark_eV": -6.2, "upper_mark_eV": -3.9}, "C 2p": {"electrons_per_atom": 2.7, "centre_eV": -5.34, "lower_mark_eV": -10.0, "upper_mark_eV": -1.8}, "N 2p": {"electrons_per_atom": 3.5, "centre_eV": -4.8, "lower_mark_eV": -9.6, "upper_mark_eV": -1.0}, "H 1s": {"electrons_per_atom": 0.7, "centre_eV": -6.13, "lower_mark_eV": -10.1, "upper_mark_eV": -3.4}, "Br 4p": {"electrons_per_atom": 5.6, "centre_eV": -1.13, "lower_mark_eV": -3.4, "upper_mark_eV": -0.3}}, "shares_within_0.3_eV_of_the_valence_band_top_percent": {"Br 4p": 64, "N 2p": 19, "Hg 5d": 7, "C 2p": 3, "H 1s": 2, "the rest": 5}, "shares_within_0.3_eV_of_the_conduction_band_bottom_percent": {"C 2p": 69, "N 2p": 26, "Br 4p": 2, "the rest": 3}, "shares_of_the_highest_filled_state_percent": {"Br 4p": 52, "N 2p": 26, "Hg 5d": 9, "C 2p": 3, "H 1s": 2, "the rest": 7}, "shares_of_the_lowest_empty_state_percent": {"C 2p": 72, "N 2p": 25, "Br 4p": 1, "the rest": 3}}, "ground_state": {"method": "r²SCAN+rVV10", "program": "our DFT code", "energy_above_hull_meV_per_atom": 279, "magnetic_order": "none"}, "notes_on_the_results": {"notes": ["What a shell has below the lowest energy that is counted, as in the 2s bands of N, O and F, is left out, so its count can be short. That limit may run through a band here, so the marks and centres of H 1s may depend on it."]}, "run_times": {"this_property": ["Our DFT code, r²SCAN+rVV10 single point with density of states (32 atoms, 54 k-points, 420-point k-mesh for the density of states): 73 s on 16 vCPUs (AMD EPYC)."]}}